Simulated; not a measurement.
{"formula": "NiZn2", "space_group": "Cmcm", "property": "orbital make-up of the electronic states", "method": {"name": "r²SCAN, with Löwdin's projections of the states", "program": "our DFT code", "known_error": "In our tests on 61 crystals, our DFT code and VASP agreed within 0.05 eV on a centre and 1 point on a share nine times in ten, but another choice of orbitals often changes a share by 10 to 60% of itself, and typically moves a centre by 0.1 eV, or by 0.3 for an early metal's d and 0.7 for a metal's p."}, "notes": ["Our DFT code projects the states on free atoms' orbitals, made orthogonal by Löwdin's method, and our own script averages over energy, so counts and shares are approximate.", "A shell's centre is the mean energy of the middle 80% of its filled states, over all its element's atoms, and its marks are the means around their 10% and 90% points. Its count includes its share of the bonds, so a formally empty shell has one too.", "In our tests against measurement (in arXiv:1505.05245 and arXiv:2007.11150), r²SCAN put the d states of Zn and Cd 1.6 to 3.2 eV too high.", "Energies are from the Fermi level, and states are counted down to −12 eV, or −17 for Zn 3d. A shell may have gaps between its marks, so its centre is a mean and needn't be a level. Weight in a distant band can pull a mark far out, and the centre too.", "Densities of states are of both spins, and are converged to about 5%, except beside narrow peaks and in dips. Those at the Fermi level are averaged over about 0.1 eV, so beside a steep edge they take in its tail."], "caution": "Some of these results are doubtful; see the notes after them.", "values": {"filled_shells": {"Ni 3d": {"electrons_per_atom": 9.1, "centre_eV": -1.86, "lower_mark_eV": -3.3, "upper_mark_eV": -1.0}, "Zn 3d": {"electrons_per_atom": 10.0, "centre_eV": -7.8, "lower_mark_eV": -8.5, "upper_mark_eV": -7.1}}, "states_at_the_fermi_level_per_eV_per_atom": 0.33, "mean_states_per_eV_per_atom_in_ranges_from_the_fermi_level": {"−1.5 to 0 eV": 0.78, "−0.3 to 0 eV": 0.31, "0 to 0.3 eV": 0.4, "0 to 1.5 eV": 0.31}, "shares_at_the_fermi_level_percent": {"Ni 3d": 48, "Zn 3d": 1, "the rest": 51}, "states_at_the_fermi_level_per_eV_per_atom_of_its_element": {"Ni 3d": 0.48, "Zn 3d": 0.007}}, "structure": {"cell": {"a": 2.641, "b": 13.26, "c": 4.185}, "sites": [["Ni", "4c", 0, 0.1115, 0.25], ["Zn", "4c", 0, 0.4453, 0.25], ["Zn", "4c", 0, 0.7755, 0.25]], "relaxed_in": "r²SCAN", "starting_structure": "a calculated one from the Open Quantum Materials Database"}, "ground_state": {"method": "r²SCAN", "program": "our DFT code", "energy_above_hull_meV_per_atom": 31, "magnetic_order": "none"}, "notes_on_the_results": {"notes": ["Within 1.5 eV of the Fermi level the density of states, per eV and atom and averaged over about 0.1 eV, is highest (2.16) at the lower end of that range. Within 1.5 eV of the Fermi level it is lowest (0.21) at the upper end of that range.", "The rest of the states lies in shells that aren't named, such as most elements' outer s, or in no orbital, as between the atoms. At the Fermi level it is so large that the named shells are a poor description. Most metals' empty p shells aren't projected on, so their neighbours' counts and shares take in part of that weight."]}, "run_times": {"this_property": ["Our DFT code, r²SCAN single point with density of states (6 atoms, 1,764 k-points, 10,000-point k-mesh for the density of states): 59 s on 16 vCPUs (Intel Xeon)."]}}